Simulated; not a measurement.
{"film": "amorphous InGaZnO₄ of low density (5.24 g/cm³)", "defect": "an oxygen vacancy", "method": "Plane-wave PAW DFT in VASP 6.6.1, with the potentials In_d, Ga_d_GW, Zn, O and H, at 450 eV, in a periodic amorphous cell of about 72 metal atoms, made self-consistent at the one k-point (¼, ¼, ¼). Each run begins with a rough one in PBEsol, which in a charged cell gives a BRMIX warning, as it starts from neutral atoms. Every run is a single point at a structure that r²SCAN relaxed in our DFT code, in a cell that a learned potential had quenched. A defect's structure is a minimum from a search about one site. It needn't be the lowest there, nor its charge the stable one. The cell has one defect for about 100 O, and a uniform background cancels any charge. Its O are matched to the perfect film's by the least movement, which also names any vacant site, and a distance from the defect is from the nearest of that site and its H. r²SCAN and LAK are meta-GGAs, and HSE06 is a screened hybrid. A quadrupole coupling, as NMR sees it, is C_Q = eQV_zz/h, where V_zz is the largest principal value in size of the electric field gradient at the nucleus, with the atoms at rest and no spin. η is that tensor's asymmetry, from 0 to 1, and near 1 the sign of C_Q means little. Q is 2.85783 for ²H, −25.58 for ¹⁷O, 772 for ¹¹⁵In, 107 for ⁷¹Ga and 122 for ⁶⁷Zn, in mb (Pyykkö, Mol. Phys. 116, 1328, 2018), the last good to 8%. The cores are frozen, so their polarisation is left out. The atoms described are any H, any hydroxyl's O, the nearest metal to any H on metal and, where electrons are trapped, the nearby metal or pair of metals whose spheres gain most s electrons in r²SCAN. Beside an H, those must also match the metals that hold the electrons in our DFT code. If that leaves no O or no metal, the most changed one is added, which is that within 4 Å whose 1s level the defect moves most, up or down. In, Ga and Zn count as bonded to O within 2.65, 2.35 and 2.5 Å, and to H within 2.45, 2.2 and 2.25, and H to O within 1.3.", "film's_making": "The film is modelled by 8 cubic, periodic and stoichiometric cells of 168 atoms, with no surface and no hydrogen of their own. A learned potential cooled each from a melt, at 10 K/ps from 1,900 to 700 K, in a swollen box that it then released, which left it less dense, with wider voids. r²SCAN relaxed the cells to zero pressure, though a cube keeps a shear stress of about 1 GPa, and aged them: it put a vacancy (neutral, and +2) or a proton at each O, or a hydride beside each metal atom, relaxed, undid that and relaxed again, and kept any form that was over 0.04 eV lower with no O–O or metal–metal bond. A wider search can still find lower ones. A sputtered or ALD film isn't made so, and its structure may differ.", "known_errors": "Against PySCF's r²SCAN with all electrons in 11 small molecules, the gradients at In, Ga and Zn were on average 10 to 12% too small with the usual potentials, and 2 to 4% with semicore ones, which free the next s and p shells. With either they were about 4% too small at O, and 3% too large at H. In four cells of amorphous InGaZnO₄, semicore potentials raised In's by 10%, Ga's by 9% and Zn's by 4%. No value here is corrected for that. In five defects' cells with the usual potentials, a cutoff of 600 eV or four k-points moved an element's in r²SCAN by under 1% on average. No larger cell was tried, and no second code has repeated a film.", "lab_check": "Against seven measured couplings of Zn, Ga and O in crystalline oxides and hydroxides, r²SCAN's median miss was 20%, which misses our bar of 15%, LAK's 20% and HSE06's 18%. r²SCAN's were 20 to 26% too small at three Ga, 43% at the one Zn, and up to 17% too large at three O. With semicore potentials, which we tried afterwards, its median miss was 18%. We found none at In or H, or in a film.", "series": "Quadrupole couplings: oxygen vacancies in amorphous InGaZnO₄ of low density (5.24 g/cm³)", "cell": {"name": "cell 2, site 98", "atoms_with_no_defect": "In24 Ga24 Zn24 O96", "side_Å": 13.11, "film's_density_g/cm³": 5.24}, "charge": "0", "metals_about_the_vacant_site_in_the_perfect_film": "InGaZn", "atoms_within_4_Å_of_the_defect_or_described_below,_by_their_numbers_in_this_cell,_xyz_in_Å": "the vacant site: 0.00 0.00 0.00; Ga 44: 1.11 -0.24 -1.01; In 11: 0.33 -1.39 1.31; O 94: 0.58 0.32 -2.71; O 160: -0.13 0.20 2.81; O 82: 2.82 0.58 -0.78; Zn 49: -1.79 2.42 0.23; O 93: -2.59 -0.59 1.79; O 139: 1.98 -1.79 -1.88; Zn 55: 0.34 2.16 2.56; O 118: -3.26 1.36 -0.10; O 145: 1.00 -3.34 0.63; O 146: -1.86 -3.08 0.20; Zn 59: 0.50 -1.66 -3.22; O 80: 2.21 -1.49 2.54; O 92: 2.24 2.25 2.00; O 111: -0.78 3.62 -0.95; O 143: -1.18 -2.50 -2.65; O 110: -1.05 3.24 1.78; O 148: -1.04 -2.69 2.69; Ga 33: -1.97 0.15 3.43; Ga 37: -2.63 -2.44 1.75", "nuclei": [{"nucleus": "¹⁷O of atom 118", "is": "the most changed O within 4 Å", "neighbours_(and_how_many_O_each_metal_has)": "Zn at 1.85 Å (3 O), Ga at 1.90 Å (5 O), Ga at 1.95 Å (4 O)", "from_the_defect_Å": 3.53, "in_the_perfect_film": "Ga at 1.88 Å (4 O), Ga at 1.90 Å (4 O), Zn at 1.98 Å (4 O)", "moved_from_there_Å": 0.16, "in_the_perfect_film_in_r²SCAN": {"C_Q_MHz": 5.29, "η": 0.4}, "C_Q_MHz": {"r²SCAN": 5.87, "LAK": 5.47, "HSE06": 6.03}, "η": {"r²SCAN": 0.13, "LAK": 0.12, "HSE06": 0.11}}, {"nucleus": "⁷¹Ga of atom 44", "is": "a metal with a share of the trapped electrons", "neighbours": "O at 1.87, 1.91 and 1.98 Å; nearest metal In at 2.70 Å", "from_the_defect_Å": 1.52, "in_the_perfect_film": "O at 1.81, 1.81, 1.87 and 1.91 Å; nearest metal Zn at 2.72 Å", "moved_from_there_Å": 0.4, "s_electrons_gained_in_r²SCAN": 0.1, "in_the_perfect_film_in_r²SCAN": {"C_Q_MHz": 21.1, "η": 0.89}, "C_Q_MHz": {"r²SCAN": -26.5, "LAK": -27.7, "HSE06": -27.5}, "η": {"r²SCAN": 0.55, "LAK": 0.54, "HSE06": 0.56}}, {"nucleus": "¹¹⁵In of atom 11", "is": "a metal with a share of the trapped electrons", "neighbours": "O at 2.17, 2.23, 2.25 and 2.35 Å; nearest metal Ga at 2.70 Å", "from_the_defect_Å": 1.94, "in_the_perfect_film": "O at 2.11, 2.13, 2.17, 2.24 and 2.25 Å; nearest metal Zn at 2.94 Å", "moved_from_there_Å": 0.26, "s_electrons_gained_in_r²SCAN": 0.1, "in_the_perfect_film_in_r²SCAN": {"C_Q_MHz": 233, "η": 0.9}, "C_Q_MHz": {"r²SCAN": 282, "LAK": 284, "HSE06": 297}, "η": {"r²SCAN": 0.23, "LAK": 0.29, "HSE06": 0.26}}], "other_atoms_within_4_Å": {"columns": "the atom (and its neighbours), its distance from the defect in Å, C_Q in MHz in the perfect film in r²SCAN, the same here in r²SCAN, LAK and HSE06, and η here in r²SCAN", "rows": ["O 94 (Ga2Zn) 2.78 5.55 5.38 5.00 5.52 0.81", "O 160 (InGaZn2) 2.82 1.67 0.92 0.86 1.01 0.52", "O 82 (InGa2Zn) 2.98 3.03 3.42 3.24 3.53 0.81", "Zn 49 (3 O, was 4 O) 3.02 18.4 48.0 48.7 49.3 0.54", "O 93 (Ga3) 3.21 4.10 4.49 4.20 4.65 0.60", "O 139 (In2GaZn) 3.26 3.62 2.88 2.61 3.08 0.27", "Zn 55 (4 O) 3.37 -20.0 -15.4 -15.6 -16.1 0.72", "O 145 (In4) 3.54 2.70 2.03 1.84 2.19 0.35", "O 146 (In2Ga) 3.60 5.13 4.54 4.20 4.77 0.46", "Zn 59 (4 O, was 5 O) 3.66 -24.5 -20.6 -20.8 -21.5 0.70", "O 80 (In3Zn) 3.68 3.75 3.67 3.37 3.94 0.34", "O 92 (InZn3) 3.75 2.11 2.22 2.08 2.16 0.61", "O 111 (In2Zn2) 3.82 2.23 3.55 3.27 3.73 0.62", "O 143 (In2Zn) 3.83 4.99 4.83 4.26 5.15 0.34", "O 110 (InZn2) 3.84 -4.84 5.37 5.12 5.52 0.57", "O 148 (InGa2) 3.94 4.02 4.03 3.78 4.22 0.58", "Ga 33 (5 O) 3.96 -19.5 -20.9 -21.1 -21.7 0.62", "Ga 37 (4 O) 3.99 -19.8 -17.8 -17.8 -18.6 0.97"]}, "run_times": ["r²SCAN ground state, with core levels and field gradients, in VASP, 2 runs (167 to 168 atoms): 423 to 1,088 s each on 16 vCPUs (AMD EPYC).", "LAK ground state, with core levels and field gradients, in VASP (167 atoms): 722 s on 16 vCPUs (AMD EPYC).", "HSE06 ground state, with core levels and field gradients, in VASP (167 atoms): 3,039 s on 16 vCPUs (AMD EPYC)."]}